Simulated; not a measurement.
{"formula": "C", "crystal": "diamond", "space_group": "Fd-3m", "property": "how much a point defect lowers the lattice thermal conductivity", "of": {"defect": "Mg on C's site", "site": "8a (0.125, 0.125, 0.125)", "charge": 1, "unpaired_electrons": 3, "guest's_distance_from_that_site_in_r²SCAN_Å": 0.01, "masses_amu": {"Mg": 24.3, "C": 12.0}, "1e20_per_cm3_as_percent_of_the_atoms": 0.056}, "series": ["Defects on C's site in diamond, at a charge of +1, as scatterers of heat", "Mg on C's site in diamond, at each charge, as a scatterer of heat", "Mg on C's site in different crystals, at a charge of +1, as a scatterer of heat"], "method": {"programs": "VASP 6.6.1 for the forces, phono3py 4.13 for three-phonon scattering and the Boltzmann equation, FourPhonon 1.3 for four-phonon scattering, and our own scripts for the sum over the three lowest branches, isotope scattering (by Tamura's formula), relaxations, force constants and T-matrix", "steps": ["The defect's spin and starting structure were taken from a separate search of ours in VASP, among several structures. By that search's energies in r²SCAN, set against HSE06's band edges, this is its stable charge for Fermi levels from 0 to 1.48 eV above the valence-band top, in a gap of 5.3 eV.", "It was relaxed in r²SCAN in supercells of 64 and 216 sites, and from r²SCAN's structure in HSE06 and in PBEsol in 64, each at that method's own lattice constants, in a uniform background charge, with its spin held. Since one k-point can distort a defect in the small supercell, r²SCAN relaxed it there with 4 symmetric ones, and the force that one alone then leaves was taken out of the other two methods' relaxations. Its distances and stretching constants are given for the large supercell in r²SCAN, and for the small one in the other two. ", "In each of those, force constants were calculated for the guest and its first neighbours, and for any far-moved or spin-bearing atoms and their neighbours, by moves of ±0.02 Å, with symmetry used for equivalent atoms. In r²SCAN's small supercell that was done for the nearest 17 atoms, out to about the second neighbours, and every method takes the outer ones' part from there. HSE06 and PBEsol take the change from the small supercell to the large one from r²SCAN. Further out, to about 7 Å, the change in the force constants comes from the defect's strain and the pure crystal's third-order constants.", "Each phonon's rate of scattering is the T-matrix's, which holds to all orders for one defect in an endless crystal (after Mingo and others, 2010). It's averaged over the defect's orientations, multiplied by the concentration, and added to the phonon's other rates. A rate that is given for a frequency is a weighted mean over the phonons within about 12% of it, each scaled to it as the fourth power (or within about 20% and as the square, for the pure crystal's). So near a sharp resonance it can be far from the rate at that very frequency. Mass and bonds interfere, so their separate parts don't add up to the whole. A resonance here is a frequency at which one scattering channel's phase shift rises through an odd multiple of π/2, where that channel scatters as strongly as it can. It may be sharp or very broad, and is counted only if the shift goes on by at least 0.1π before it falls back. The shifts are found with the crystal's spectrum smoothed over about 0.2% of its highest frequency, so a resonance that needs a sharper feature of that spectrum, such as a flat band's edge, isn't counted. In 200 tests on coarser grids of frequencies and wavevectors, 96% gave the same result within 3%. In the others the lowest resonance moved by up to 60%, or was found on only one grid.", "The pure crystal was relaxed in each method, at 0 K and with no thermal expansion. HSE06's was relaxed in r²SCAN with the hybrid's change in the forces and stress added, as found in a supercell of 64 atoms.", "Its harmonic force constants come from moving each atom by ±0.02 Å, in r²SCAN in a supercell of 216 atoms. HSE06's and PBEsol's are those, plus the method's own difference from r²SCAN in 64 atoms. Each supercell has one k-point, away from Γ, and a cutoff of 420 eV.", "Its third- and fourth-order constants were fitted to the forces in small, randomly shaken supercells, in r²SCAN and in PBEsol. HSE06 has no fit of its own. It takes r²SCAN's, with the third order multiplied by 1.06, the ratio of the two methods' cubic forces in one shaken supercell.", "The conductivity is the lattice's alone, with three-phonon, four-phonon and natural isotope scattering, and is a mean over directions unless one is named. Relaxation times were summed over a mesh of 29,791 wavevectors, except in the three lowest branches, which our own script summed over 6,000 distinct ones that crowd towards Γ. There the three- and four-phonon rates are interpolated, with the three-phonon ones near Γ calculated on meshes two and four times as fine. For longer waves than were calculated, both are taken to fall as the square of the frequency. What the full solution of the Boltzmann equation adds to the relaxation times' result was taken from a mesh of 9,261 wavevectors, and the tunnelling between branches was added."], "known_error": "This method missed our pass mark against measurements at 300 K. For 11 impurities that give few free carriers, r²SCAN's added thermal resistivity is typically off by a factor of 1.6, either way, where the mark was 1.5. The worst three are off by 2.5 to 3, and the conductivity itself typically by 22%. Of 21 pairs of their samples that differ clearly, 15 are in the right order. A twelfth impurity gave no result. It's much worse for dopants that give free carriers. For five in Si, 3C-SiC and GaN, the measured added resistivity is typically four times r²SCAN's, and can be far more, probably because the carriers' own scattering is left out. So these values aren't those of a crystal with that many free carriers. The change in the force constants is cut off beyond the nearest atoms, in every method alike. Against r²SCAN's own forces for a frozen sound wave, on ten dopants, that put the bonds' part of the scattering off by about 10% in the middle of the acoustic band, and by a typical factor of 1.5 (2.7 at worst) at the lowest frequencies tested, either way. Against published calculations of 12 defects, r²SCAN's added resistivity is within 40% for nine. For three shallow dopants it's about two to four times smaller than theirs, which we haven't explained."}, "results": {"r²SCAN": {"mean_conductivity_at_300_K_without_free_carriers_W_per_m_K": {"pure": 2250, "1e17 per cm³": 2230, "1e18 per cm³": 2110, "1e19 per cm³": 1510, "1e20 per cm³": 579, "1e21 per cm³": 174}, "defects_per_cm3_that_lower_it_by": {"a tenth": 1.7e+18, "half": 2.4e+19}, "with_1e20_defects_per_cm3": {"fall_at_300_K_percent": 74, "added_thermal_resistivity_at_300_K_m_K_per_kW": 1.3, "conductivity_at_300_K_with_part_of_the_scattering_W_per_m_K": {"the change of mass alone": 1130, "the change of the bonds alone": 601}, "other_conductivities_W_per_m_K": {"at 200 K": {"pure": 4770, "with_defects": 938}, "at 400 K": {"pure": 1540, "with_defects": 498}, "at 600 K": {"pure": 964, "with_defects": 423}, "with boundaries that limit free paths to 20 nm, at 300 K": {"pure": 77.9, "with_defects": 62.5}, "with boundaries that limit free paths to 100 nm, at 300 K": {"pure": 314, "with_defects": 171}, "with boundaries that limit free paths to 1000 nm, at 300 K": {"pure": 1220, "with_defects": 340}}, "below_which_half_of_the_heat_is_carried_by_relaxation_times_at_300_K": {"frequency_THz": {"pure": 14}, "free_path_nm": {"pure": 500}}, "mean_scattering_rates_of_phonons_at_300_K_per_ns": {"4 THz": {"by_the_defects": 1.9, "by_their_mass_alone": 0.047, "by_their_bonds_alone": 1.2, "in_the_pure_crystal": 4.3}, "6 THz": {"by_the_defects": 370, "by_their_mass_alone": 0.27, "by_their_bonds_alone": 14, "in_the_pure_crystal": 8.7}, "8 THz": {"by_the_defects": 57, "by_their_mass_alone": 1.0, "by_their_bonds_alone": 630, "in_the_pure_crystal": 13}, "12 THz": {"by_the_defects": 56, "by_their_mass_alone": 10, "by_their_bonds_alone": 65, "in_the_pure_crystal": 19}, "16 THz": {"by_the_defects": 130, "by_their_mass_alone": 64, "by_their_bonds_alone": 130, "in_the_pure_crystal": 21}, "24 THz": {"by_the_defects": 110, "by_their_mass_alone": 49, "by_their_bonds_alone": 110, "in_the_pure_crystal": 40}}}, "lowest_resonance": {"frequency_THz": 6.4}, "the_guest's_neighbours": [{"to": "4 C", "distance_Å": 1.87, "stretching_constant_eV_per_Å2": 20.5}], "C's_neighbours_in_the_pure_crystal": [{"to": "4 C", "distance_Å": 1.54, "stretching_constant_eV_per_Å2": 13.8}], "principal_stiffnesses_against_moving_that_atom_alone_eV_per_Å2": {"Mg": [24.0, 24.0, 24.1], "C in the pure crystal": [46.2, 46.2, 46.2]}}, "HSE06": {"mean_conductivity_at_300_K_without_free_carriers_W_per_m_K": {"pure": 2510, "1e17 per cm³": 2490, "1e18 per cm³": 2340, "1e19 per cm³": 1660, "1e20 per cm³": 630, "1e21 per cm³": 187}, "defects_per_cm3_that_lower_it_by": {"a tenth": 1.6e+18, "half": 2.3e+19}, "with_1e20_defects_per_cm3": {"fall_at_300_K_percent": 75, "added_thermal_resistivity_at_300_K_m_K_per_kW": 1.2, "conductivity_at_300_K_with_part_of_the_scattering_W_per_m_K": {"the change of mass alone": 1280, "the change of the bonds alone": 656}, "other_conductivities_W_per_m_K": {"at 200 K": {"pure": 5440, "with_defects": 1010}, "at 400 K": {"pure": 1700, "with_defects": 541}, "at 600 K": {"pure": 1060, "with_defects": 461}, "with boundaries that limit free paths to 20 nm, at 300 K": {"pure": 79.3, "with_defects": 63.9}, "with boundaries that limit free paths to 100 nm, at 300 K": {"pure": 323, "with_defects": 177}, "with boundaries that limit free paths to 1000 nm, at 300 K": {"pure": 1300, "with_defects": 357}}, "below_which_half_of_the_heat_is_carried_by_relaxation_times_at_300_K": {"frequency_THz": {"pure": 14}, "free_path_nm": {"pure": 580}}, "mean_scattering_rates_of_phonons_at_300_K_per_ns": {"4 THz": {"by_the_defects": 2.2, "by_their_mass_alone": 0.045, "by_their_bonds_alone": 1.3, "in_the_pure_crystal": 3.3}, "6 THz": {"by_the_defects": 530, "by_their_mass_alone": 0.26, "by_their_bonds_alone": 20, "in_the_pure_crystal": 6.9}, "8 THz": {"by_the_defects": 48, "by_their_mass_alone": 0.97, "by_their_bonds_alone": 570, "in_the_pure_crystal": 11}, "12 THz": {"by_the_defects": 53, "by_their_mass_alone": 9.3, "by_their_bonds_alone": 60, "in_the_pure_crystal": 17}, "16 THz": {"by_the_defects": 120, "by_their_mass_alone": 61, "by_their_bonds_alone": 120, "in_the_pure_crystal": 19}, "24 THz": {"by_the_defects": 110, "by_their_mass_alone": 48, "by_their_bonds_alone": 110, "in_the_pure_crystal": 38}}}, "lowest_resonance": {"frequency_THz": 5.9}, "the_guest's_neighbours": [{"to": "4 C", "distance_Å": 1.85, "stretching_constant_eV_per_Å2": 21.4}], "C's_neighbours_in_the_pure_crystal": [{"to": "4 C", "distance_Å": 1.53, "stretching_constant_eV_per_Å2": 15.6}], "principal_stiffnesses_against_moving_that_atom_alone_eV_per_Å2": {"Mg": [23.8, 24.4, 24.4], "C in the pure crystal": [48.9, 48.9, 48.9]}}, "PBEsol": {"mean_conductivity_at_300_K_without_free_carriers_W_per_m_K": {"pure": 2220, "1e17 per cm³": 2200, "1e18 per cm³": 2070, "1e19 per cm³": 1480, "1e20 per cm³": 577, "1e21 per cm³": 175}, "defects_per_cm3_that_lower_it_by": {"a tenth": 1.6e+18, "half": 2.4e+19}, "with_1e20_defects_per_cm3": {"fall_at_300_K_percent": 74, "added_thermal_resistivity_at_300_K_m_K_per_kW": 1.3, "conductivity_at_300_K_with_part_of_the_scattering_W_per_m_K": {"the change of mass alone": 1150, "the change of the bonds alone": 602}, "other_conductivities_W_per_m_K": {"at 200 K": {"pure": 4770, "with_defects": 951}, "at 400 K": {"pure": 1510, "with_defects": 495}, "at 600 K": {"pure": 934, "with_defects": 417}, "with boundaries that limit free paths to 20 nm, at 300 K": {"pure": 79.5, "with_defects": 63.9}, "with boundaries that limit free paths to 100 nm, at 300 K": {"pure": 319, "with_defects": 173}, "with boundaries that limit free paths to 1000 nm, at 300 K": {"pure": 1210, "with_defects": 338}}, "below_which_half_of_the_heat_is_carried_by_relaxation_times_at_300_K": {"frequency_THz": {"pure": 14}, "free_path_nm": {"pure": 490}}, "mean_scattering_rates_of_phonons_at_300_K_per_ns": {"4 THz": {"by_the_defects": 1.8, "by_their_mass_alone": 0.05, "by_their_bonds_alone": 1.1, "in_the_pure_crystal": 4.1}, "6 THz": {"by_the_defects": 260, "by_their_mass_alone": 0.29, "by_their_bonds_alone": 13, "in_the_pure_crystal": 8.2}, "8 THz": {"by_the_defects": 100, "by_their_mass_alone": 1.1, "by_their_bonds_alone": 390, "in_the_pure_crystal": 13}, "12 THz": {"by_the_defects": 59, "by_their_mass_alone": 11, "by_their_bonds_alone": 72, "in_the_pure_crystal": 19}, "16 THz": {"by_the_defects": 130, "by_their_mass_alone": 64, "by_their_bonds_alone": 130, "in_the_pure_crystal": 22}, "24 THz": {"by_the_defects": 110, "by_their_mass_alone": 46, "by_their_bonds_alone": 100, "in_the_pure_crystal": 42}}}, "lowest_resonance": {"frequency_THz": 6.1}, "the_guest's_neighbours": [{"to": "4 C", "distance_Å": 1.86, "stretching_constant_eV_per_Å2": 20.3}], "C's_neighbours_in_the_pure_crystal": [{"to": "4 C", "distance_Å": 1.54, "stretching_constant_eV_per_Å2": 14.2}], "principal_stiffnesses_against_moving_that_atom_alone_eV_per_Å2": {"Mg": [22.6, 24.0, 24.0], "C in the pure crystal": [45.1, 45.1, 45.1]}}}, "agreement": "At 300 K, 1e20 of these defects per cm³ lower the mean conductivity by 74% in r²SCAN, 75% in HSE06 and 74% in PBEsol. So the methods agree closely on the added resistivity, whose largest value is 1.08 times the smallest. Beside that of the C that it replaces, the guest's mean stiffness is 48% lower in r²SCAN, 50% lower in HSE06 and 48% lower in PBEsol. In every method the change of the bonds alone scatters more than that of mass. The lowest resonance is at 6.4 THz in r²SCAN, 5.9 THz in HSE06 and 6.1 THz in PBEsol.", "structure": {"host": {"cell_in_Å": {"r²SCAN": {"a": 3.561}, "HSE06": {"a": 3.543}, "PBEsol": {"a": 3.555}}, "sites_in_r²SCAN": [["C", "8a", 0.125, 0.125, 0.125]], "origin_choice": 2, "starting_structure": "a measured one from the Crystallography Open Database"}, "the_guest's_place_in_r²SCAN_as_fractions_of_the_cell": [0.123, 0.127, 0.127], "nearby_atoms_in_r²SCAN_in_Å_from_the_guest_with_x_along_a_and_y_in_the_plane_of_a_and_b": [["Mg", 0.0, 0.0, 0.0], ["C", 1.08, -1.08, 1.07], ["C", 1.08, 1.07, -1.08], ["C", -1.08, 1.08, 1.08], ["C", -1.07, -1.08, -1.08], ["C", 0.0, 1.8, 1.8], ["C", -1.8, 0.0, 1.8], ["C", -1.8, 1.8, 0.0], ["C", -1.8, -1.81, -0.02], ["C", 1.82, 1.8, -0.02], ["C", 0.02, 1.8, -1.81], ["C", -1.8, -0.02, -1.81], ["C", 0.02, -1.81, 1.8], ["C", 1.82, -0.02, 1.8], ["C", -0.01, -1.82, -1.81], ["C", 1.82, 0.01, -1.81], ["C", 1.82, -1.81, 0.01]]}, "notes": {"on all the methods": ["These values are for this defect alone, spread at random, with no clusters or precipitates. The higher concentrations may be far more than the crystal can dissolve.", "A charged defect comes with free carriers or with other defects that balance its charge, and their own scattering is left out, as is any heat that carriers conduct. For a shallow dopant, the free carriers can scatter more than the dopant does.", "Scattering by the defect's spin, or by its hopping between equivalent distortions, is left out.", "Spin–orbit coupling is left out.", "In r²SCAN, the added resistivity at 1e20 per cm³ changes by 0.97% without the finest mesh of wavevectors, by relaxation times, and by 4.4% if the second neighbours' own force constants come from the strain alone.", "In the small supercell, one k-point leaves a force of up to 0.40 eV/Å in r²SCAN on the structure that was relaxed with several. So the defect feels its periodic images strongly there, and the other methods' differences from r²SCAN are less sure.", "The pure crystal's own force constants and scattering rates were calculated once beforehand, in 65 core-hours, which the runs below leave out.", "VASP prints its BRMIX warning once in a charged cell's first, rough run, since that starts from neutral atoms' density. That one is harmless."]}, "run_times": ["r²SCAN relaxation in VASP, 2 runs (64 to 216 atoms): 418 to 419 s each on 32 vCPUs (AMD EPYC).", "r²SCAN relaxation in VASP (64 atoms): 43 s on 16 vCPUs (Intel Xeon).", "r²SCAN force constants in VASP (64 atoms): 817 s on 16 vCPUs (AMD EPYC).", "the change in the force constants, and the supercell's stability, 4 runs: 1 to 2 s each on 4 vCPUs (AMD EPYC, Intel Xeon).", "r²SCAN force constants in VASP, 3 runs (216 atoms): 874 to 1,106 s each on 32 vCPUs (AMD EPYC).", "the T-matrix, and the Boltzmann equation in phono3py, 3 runs: 392 to 479 s each on 16 vCPUs (AMD EPYC).", "the scattering's phase shifts, for any resonances, 3 runs: 91 to 101 s each on 16 vCPUs (AMD EPYC).", "HSE06 relaxation in VASP (64 atoms): 343 s on 16 vCPUs (AMD EPYC).", "HSE06 single point, with the orbitals' phases, in VASP (64 atoms): 167 s on 16 vCPUs (Intel Xeon).", "HSE06 force constants in VASP (64 atoms): 1,461 s on 16 vCPUs (AMD EPYC).", "PBEsol relaxation in VASP (64 atoms): 82 s on 16 vCPUs (AMD EPYC).", "PBEsol force constants in VASP (64 atoms): 237 s on 16 vCPUs (AMD EPYC)."]}